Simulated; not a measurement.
{"formula": "Au2ZnBi", "space_group": "P2_1/m", "property": "plasma frequency and Fermi velocity", "method": {"name": "r²SCAN", "program": "The DFT code and BoltzTraP2 26.3.1", "known_error": "In our tests on 28 metals, its plasma frequencies missed the measured ones by 13% in the median and were mostly too high, most of all in the magnets Fe and FeSn, at 1.7 and 2.6 times the measured."}, "notes": ["BoltzTraP2 interpolated the bands from 6991 irreducible k-points. The sums over the Fermi surface are at 300 K, without spin–orbit coupling. The plasma frequency is Drude's, unscreened. All electrons are taken to have one mean free path λ, which isn't calculated. Correlations that make electrons heavier are left out."], "structure": {"cell": {"a": 5.567, "b": 4.324, "c": 7.201, "beta": 109.84}, "sites": [["Au", "2e", 0.1645, 0.25, 0.2383], ["Au", "2e", 0.2029, 0.25, 0.8439], ["Zn", "2e", 0.7011, 0.25, 0.9232], ["Bi", "2e", 0.7149, 0.25, 0.4166]], "relaxed_in": "r²SCAN", "starting_structure": "a calculated one from the Alexandria database"}, "values": {"plasma_frequency_eV": 6.12, "rms_fermi_velocity_1e5_m_per_s": 9.38, "resistivity_times_mean_free_path_1e-16_ohm_m2": 13.1, "lowest_plasma_frequency_eV": 5.76, "highest_plasma_frequency_eV": 6.53, "resistivity_times_mean_free_path_along_best_axis_1e-16_ohm_m2": 12.5, "resistivity_times_mean_free_path_along_worst_axis_1e-16_ohm_m2": 14.0}, "ground_state": {"method": "r²SCAN", "program": "dft", "energy_above_hull_meV_per_atom": 47, "magnetic_order": "none"}, "notes_on_the_results": {"notes": ["The plasma frequency is 6.53 eV along b, 6.05 along c and 5.76 normal to the bc plane, with a root mean square of 6.12. On their own k-mesh, these sums have 0.33 states per eV and atom at the Fermi level.", "The resistivity times λ is 12.5 × 10⁻¹⁶ Ω m² along b, 12.9 at 3° from c and 14.0 at 3° from the normal to the bc plane, with a harmonic mean of 13.1."]}, "run_times": {"this_property": ["r²SCAN single point with band energies, 14 runs (8 atoms, 270 k-points): from 10 s (bands at 352 k-points) to 30 s (bands at 1,398 k-points) on 16 vCPUs (AMD EPYC), summing to 4.7 min.", "BoltzTraP2, band interpolation and Boltzmann transport, 4 runs (8 atoms, 5 bands): from 11 s (144 irreducible k-points) to 34 s (2,596 irreducible k-points) on 4 vCPUs (Intel Xeon), summing to 69 s.", "BoltzTraP2, band interpolation and Boltzmann transport (8 atoms, 5 bands, 6,991 irreducible k-points): 2.2 min on 32 vCPUs (AMD EPYC).", "Together these used 2.5 vCPU-hours."]}}